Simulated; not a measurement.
{"formula": "TlHoTe2", "space_group": "R-3m", "property": "orbital make-up of the electronic states", "method": {"name": "r²SCAN+rVV10, with Löwdin's projections of the states", "program": "our DFT code", "known_error": "In our tests on 61 crystals, our DFT code and VASP agreed within 0.05 eV on a centre and 1 point on a share nine times in ten, but another choice of orbitals often changes a share by 10 to 60% of itself, and typically moves a centre by 0.1 eV, or by 0.3 for an early metal's d and 0.7 for a metal's p."}, "notes": ["Our DFT code projects the states on free atoms' orbitals, made orthogonal by Löwdin's method, and our own script averages over energy, so counts and shares are approximate.", "A shell's centre is the mean energy of the middle 80% of its filled states, over all its element's atoms, and its marks are the means around their 10% and 90% points. Its count includes its share of the bonds, so a formally empty shell has one too.", "Energies are from the valence-band top, and states are counted down to −17 eV. A shell may have gaps between its marks, so its centre is a mean and needn't be a level. Weight in a distant band can pull a mark far out, and the centre too.", "The shares of the highest filled and the lowest empty state are means over any states that are degenerate with them. Those within 0.3 eV can differ, since a flatter band nearby can outweigh that state.", "The rest of the states lies in shells that aren't named, such as most elements' outer s, or in no orbital, as between the atoms. Most metals' empty p shells aren't projected on, so their neighbours' counts and shares take in part of that weight.", "The d shell of Ho is wide enough to take in part of the neighbours' states, so its weight in the filled states can be too high.", "These states are calculated without spin–orbit coupling, which would split Te 5p and Tl 6p.", "The remaining notes are on the crystal's structure and ground state.", "Ho is calculated as trivalent, with its 4f electrons held in the core, so their moment and levels are left out. Its PAW file is pslibrary's, regenerated with an added f projector that was set by agreement with VASP.", "Without spin–orbit coupling, a narrow gap in r²SCAN+rVV10 of a compound of Sb, Te, Hg or Tl can be too wide as well as too narrow.", "With spin–orbit coupling a gap in r²SCAN+rVV10 is usually too narrow, so it needn't be nearer the real one than the gap without.", "The ground state's values with spin–orbit coupling are our DFT code's without it, plus the changes that VASP finds in r²SCAN, since our DFT code can't add it with our PAW files that hold 4f electrons in the core."], "caution": "The crystal's structure or ground state is in some doubt; see the notes after the results.", "structure": {"cell": {"a": 4.384, "c": 24.277}, "sites": [["Tl", "3a", 0, 0, 0], ["Ho", "3b", 0, 0, 0.5], ["Te", "6c", 0, 0, 0.238]], "relaxed_in": "r²SCAN+rVV10", "starting_structure": "a calculated one from the Materials Project"}, "values": {"filled_shells": {"Tl 6s": {"electrons_per_atom": 1.9, "centre_eV": -5.52, "lower_mark_eV": -6.7, "upper_mark_eV": -1.9}, "Tl 6p": {"electrons_per_atom": 1.0, "centre_eV": null, "lower_mark_eV": null, "upper_mark_eV": -2.3}, "Ho 5d": {"electrons_per_atom": 1.9, "centre_eV": null, "lower_mark_eV": null, "upper_mark_eV": -1.9}, "Te 5s": {"electrons_per_atom": 1.7, "centre_eV": -11.36, "lower_mark_eV": -12.1, "upper_mark_eV": -10.0}, "Te 5p": {"electrons_per_atom": 4.5, "centre_eV": -2.83, "lower_mark_eV": -4.7, "upper_mark_eV": -1.6}}, "shares_within_0.3_eV_of_the_valence_band_top_percent": {"Te 5p": 73, "Tl 6s": 22, "Ho 5d": 2, "Tl 6p": 2, "Te 5s": 1, "the rest": 1}, "shares_within_0.3_eV_of_the_conduction_band_bottom_percent": {"Ho 5d": 78, "Te 5p": 8, "Tl 6p": 3, "Te 5s": 1, "the rest": 10}, "shares_of_the_highest_filled_state_percent": {"Te 5p": 76, "Tl 6s": 23, "Te 5s": 1, "the rest": 1}, "shares_of_the_lowest_empty_state_percent": {"Ho 5d": 76, "Te 5p": 7, "Tl 6p": 3, "Te 5s": 1, "the rest": 12}}, "ground_state": {"method": "r²SCAN+rVV10", "program": "our DFT code", "energy_above_hull_meV_per_atom": 0, "magnetic_order_without_4f_moments": "none"}, "notes_on_the_results": {"notes": ["Part of Tl 6p lies far down, among the s bands, which pull its lower mark down to −11.5 eV, and can pull its centre too, which comes out at −4.89 eV, so neither is given as a value.", "Part of Ho 5d lies far down, among the s bands, which pull its lower mark down to −10.1 eV, and can pull its centre too, which comes out at −3.47 eV, so neither is given as a value.", "The remaining notes are on the crystal's structure and ground state.", "The ground state's band edges weren't searched for again with spin–orbit coupling, so its gap with that may be too wide."]}, "run_times": {"this_property": ["Our DFT code, r²SCAN+rVV10 single point with density of states (4 atoms, 8×8×8 k-mesh, 15×15×15 k-mesh for the density of states): 12 s on 16 vCPUs (AMD EPYC)."]}}